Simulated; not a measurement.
{"formula": "Sc2Mg2Cu3", "space_group": "R-3m", "property": "relaxed structure and formation energy", "method": {"name": "r²SCAN", "program": "dft", "known_error": "On alloys and other crystals with few anions or none in our tests, it missed measured formation enthalpies by 0.05 eV per atom and volumes by 1.5% on average. Its competing phases and elements may have used any of our builds. Put on one zero, their energies agreed within 0.13 meV per atom in nine of ten, but about one magnetic run in fifty ended in another state."}, "notes": ["A learned potential took the relaxation's first steps, and DFT finished it. No distortion of lower symmetry was looked for, except any that an order of spins or orbitals brings, so the crystal may be unstable against one.", "The hull is built from a list of measured and predicted phases of these elements, in the same method. Most of those were relaxed by a learned potential and then loosely by DFT, which in a few left the potential's cell as it was.", "In our tests the cohesive energies of 22 transition metals missed by 0.4 eV per atom on average, and a compound carries its elements' errors in proportion.", "The states at the Fermi level are averaged over about 0.1 eV.", "A label such as Cu1 counts that element's sites, in the structure's order.", "The formation energy is relative to hcp Sc (ferromagnetic in r²SCAN, unlike the real metal; the moments lower that metal by about 40 meV per Sc atom), hcp Mg and fcc Cu.", "Our list of phases has no other structure of this formula, so none was compared."], "values": {"formation_energy_eV_per_atom": -0.135, "energy_above_hull_meV_per_atom": 65, "cohesive_energy_eV_per_atom": 3.44, "band_gap_eV": 0.0, "states_at_fermi_level_per_eV_per_atom": 0.48, "unenhanced_sommerfeld_coefficient_mJ_per_K2_per_mol_of_atoms": 1.14, "density_g_per_cm3": 4.41, "volume_Å3_per_atom": 17.71, "magnetic_order": "none", "dimensions_of_bonding": 3, "is_polar": false, "nearest_neighbours_Å": {"Mg–Cu": 2.6, "Sc–Cu": 2.63}, "neighbours": {"Sc": "7 Cu (1 at 2.63, 3 at 2.68 and 3 at 2.86 Å), 3 Mg at 3.09 Å and 3 Sc at 3.44 Å", "Mg": "5 Cu (1 at 2.60, 1 at 2.69 and 3 at 2.89 Å), 3 Mg at 3.01 Å and 3 Sc at 3.09 Å", "Cu1": "2 Mg at 2.69 Å, 6 Sc at 2.86 Å and 6 Cu at 3.05 Å", "Cu2": "4 Mg (1 at 2.60 and 3 at 2.89 Å), 4 Sc (1 at 2.63 and 3 at 2.68 Å) and 3 Cu at 3.05 Å"}, "lowest_mixture_of_other_formulas": [{"formula": "Sc2MgCu2", "space_group": "P4/mbm", "share_of_atoms": 0.51, "formation_energy_eV_per_atom": -0.224, "structure_is_by_analogy": true}, {"formula": "ScMgCu4", "space_group": "F-43m", "share_of_atoms": 0.286, "formation_energy_eV_per_atom": -0.226, "structure_is_by_analogy": true}, {"formula": "ScMg4Cu", "space_group": "Cmmm", "share_of_atoms": 0.204, "formation_energy_eV_per_atom": -0.1, "structure_is_by_analogy": true}], "energy_above_that_mixture_meV_per_atom": 65}, "structure": {"cell": {"a": 4.581, "c": 20.458}, "sites": [["Sc", "6c", 0, 0, 0.387], ["Mg", "6c", 0, 0, 0.1317], ["Cu", "3a", 0, 0, 0], ["Cu", "6c", 0, 0, 0.2587]], "relaxed_in": "r²SCAN", "before_relaxation": {"source": "a calculated one from the Alexandria database", "space_group": "R-3m", "cell": {"a": 4.616, "c": 20.619}, "sites": [["Sc", "6c", 0, 0, 0.3866], ["Mg", "6c", 0, 0, 0.1313], ["Cu", "3a", 0, 0, 0], ["Cu", "6c", 0, 0, 0.2581]]}}, "notes_on_the_results": {"notes": ["No lower state came from starting with parallel or opposed spins."]}, "run_times": {"relaxation_and_ground_state": ["The learned potential PET-MAD, first guess at the structure, which DFT may not use (7 atoms): 16 s on 4 vCPUs (AMD EPYC).", "r²SCAN single point, 9 runs: from 7 s (7 atoms, 256 k-points, light settings) to 28 s (14 atoms, 128 k-points, spin-polarised, light settings) on 4 vCPUs (AMD EPYC), summing to 2.3 min.", "r²SCAN single point, 2 runs (14 atoms, 128 k-points, spin-polarised, light settings): 9 to 12 s each on 16 vCPUs (AMD EPYC).", "r²SCAN relaxation (7 atoms, 320 k-points, 7 steps): 22 s on 4 vCPUs (AMD EPYC).", "r²SCAN single point with band energies (7 atoms, 392 k-points, bands at 168 k-points): 16 s on 4 vCPUs (AMD EPYC).", "Together these used 18 vCPU-minutes."]}}